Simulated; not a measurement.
{"property": "capture of carriers at a defect's level", "host": "bixbyite Y₂O₃", "formula": "Y2O3", "space_group": "Ia-3", "defect": "Ge on a site of Y", "symbol": "Ge_Y", "level": "(-1/-2)", "lies_on": "site 1 of Y's 2 kinds (6 O at a mean 2.28 Å in the crystal)", "method": "Every value is calculated by DFT, and not measured, in our plane-wave PAW DFT code. Each is under its method's name: the screened hybrid HSE06; DD-r²SCAN, which is r²SCAN with a share of 1/ε∞ = 0.267 of unscreened exact exchange; the middle-range hybrid HISS; or plain r²SCAN, whose gap is too narrow. The cell has 160 sites, on r²SCAN's lattice, with one mean-value k-point and smooth cutoffs centred on 510 eV (HSE06 and HISS) and 540 eV (DD-r²SCAN and r²SCAN). Each charge's start came from a search of many sites, shapes and spins in r²SCAN and HSE06, on an earlier build. HSE06 relaxed those starts. To find two states that a downhill path joins, one charge's structure is then given the other charge and relaxed. Each method relaxed both states at those spins, and followed each along the line through the minima, with closed shells kept unpolarised. Lower electronic states were searched for at both minima's structures, and not at the other points. The points take a looser SCF tolerance than the default, which moved a test's energy by under 0.2 meV. Where the carrier leaves its orbital on the defect, the difference of the two curves is extended as a straight line. Levels have Kumagai and Oba's correction (Phys. Rev. B 89, 195205), and count from that method's own band edges. The ions beyond the cell are added, as a second vibration that a point charge displaces, to the relaxation energies, Huang–Rhys factors, light, barriers and cross-sections. Cross-sections follow Alkauskas, Yan and Van de Walle (Phys. Rev. B 90, 075202), on each method's anharmonic curves. All take HSE06's electron–phonon coupling with the bands within 26 meV of the edge, uncorrected for the cell's charge, and a point charge's Sommerfeld factor at HSE06's harmonic mean mass. That analysis is by our own code. There is no spin–orbit coupling, dispersion term, vibrational entropy or narrowing of the gap by vibrations.", "lab_check": {"result": "This kind missed most of the marks that were set before it was compared with measurements. Only its levels passed. The figures are HSE06's, mostly for Si, Ge and GaN, and no gate oxide or silicon nitride was checked.", "levels": "Passed in HSE06 and DD-r²SCAN, and missed in the other two. 55 of 57 were found, and missed by 0.13 eV on average (10% of the gap), and by up to 0.67. DD-r²SCAN's missed by 0.13, HISS's by 0.18 and r²SCAN's by 0.28. Differences within a host missed by 0.14 eV, which is 90% of their mean size, though those over 0.2 eV had the right sign in 93% of pairs. The only three in oxides (Ga₂O₃ and ZnO) were all about 0.4 eV too shallow (34 to 71% of their depth). HSE06's gaps of GaN and AlN are 8% too narrow, and the other hybrids' 5 to 16% too wide. Oxides' gaps may be further off.", "relaxation_energies": "Missed. 20 were too large by 0.17 eV on average (53% of the measured mean), as an offset and not a factor, and the other hybrids' were larger still. In GaN about 0.07 eV of that comes from how the measured ones are defined. Changes within a host were good to 28%, and those over 0.1 eV had the right sign in 96% of pairs. Ten phonon energies were 37% too low, largely as they leave out the ions beyond the cell.", "light": "Missed. All 16 energies were too low, by 0.45 eV on average (17%; DD-r²SCAN's missed by 12% and HISS's by 11%) and by up to 1.3 in ZnO, though changes over 0.2 eV within a host all had the right sign. Ten widths in GaN were within 11% on average, but their order was unreliable.", "cross_sections": "Missed badly. 30 of 44 got a value. The 16 that release under three times their relaxation energy were off by a median factor of 10, and by up to 10⁵. The other 14 were off by a median factor of about 6,000, and by up to 10¹⁰ or more, nearly all too low, as were all 7 at attractive centres.", "barriers": "Missed. The cross-sections' own had a value for only 11, which missed by 0.02 eV on average, or as much as their size. Of the 16 classical barriers on the curves, 8 were under 0.1 eV, and the rest were 0.12 to 2.3 eV. So a high barrier or a small cross-section here doesn't show that the real capture is slow."}, "known_error": "A random sample, of 69 levels of 25 defects, was repeated in HSE06 in a cell about twice as large, at one k-point. In gaps over 2 eV the levels moved by 0.3% of the gap on average, the relaxation energies by 1.5% of their mean and the barriers by 5% of theirs. In narrower gaps those were 1.3%, 7% and 27%, the last mostly in a few cases. Cross-sections typically moved under twofold, but at worst by over 10⁵ (in Ge). By the later, fuller set of those repeats, about one in nine distances between the minima, and one in seven Huang–Rhys factors, moved by 10% or more. Searching 26 crossings in all coordinates changed their barriers by about 20% of their mean, and lowered 5 by over 0.1 eV. In a small cell, VASP's HSE06 repeated 172 sums of the two relaxation energies to 0.3% of their mean in the wider gaps, and to 0.5% in the narrower. In one more it ended in another electronic state, and was 55% higher. A barrier that rests on an extended curve is rough. Searching 61 defects again, with three times the random moves, found a lower state at 7 of their 183 stable charges (4%).", "definitions": "Q is the mass-weighted distance along the straight line from the higher charge's minimum (x = 0) to the lower's (x = 1). A charge's relaxation energy is its energy at the other's structure above its own minimum. Its phonon energy is from the cell's curvature along Q about that minimum, and its Huang–Rhys factor counts the phonons in its relaxation. A barrier on the curves is the least classical energy at which the two states meet, with the carrier at its band's edge. Tunnelling or a crossing off the line can make a real activation energy far lower, and a repulsive centre's field adds to it. Marcus's is (released − λ)²/4λ, for the mean relaxation energy λ, where the two are within twofold. A capture is inverted if it releases more than the final charge's relaxation energy. Light's energies are vertical ones, between the level and that band's edge. They're given where they lie in the gap and both charges keep the carrier on the defect, and don't show that it glows. A width is at half height, for a Gaussian. It takes one vibration along the line for all those in the cell, and so is narrower than they would give wherever soft and stiff ones both take part. A cross-section is for direct capture by many phonons alone, into one final structure, and is the coefficient over √(3kT/m), with the density-of-states mass. It leaves out capture through excited or hydrogen-like states, other vibrations, Auger capture and light, so a real one can be far larger. The carrier is taken to be in its band, though many oxides trap holes by themselves. A host's atom between the sites, with an empty site beside it, has sometimes just swung aside by about 1 Å, with its bonds whole. A small v is a vacancy.", "notes_with_values_in_HSE06_unless_they_name_another_method": ["In this host HSE06 traps a hole with no defect, about 0.13 eV from its band's edge. So a defect binds one only by as much as its level is deeper than that.", "Some of these results are doubtful; see the notes after them."], "band_gap_eV": {"HSE06": 5.66, "DD-r²SCAN": 6.82, "HISS": 6.42, "r²SCAN": 4.67}, "level_above_valence_band_eV": {"HSE06": 5.58, "DD-r²SCAN": 6.34, "HISS": 6.31, "r²SCAN": 4.79}, "distance_between_the_minima_u½Å": {"HSE06": 3.01, "DD-r²SCAN": 3.0, "HISS": 2.99, "r²SCAN": 2.97}, "longest_move_of_an_atom_Å": {"HSE06": 0.15, "DD-r²SCAN": 0.15, "HISS": 0.15, "r²SCAN": 0.15}, "part_of_each_relaxation_energy_from_ions_beyond_the_cell_eV": 0.29, "states": [{"charge": -1, "net_spin_μB": 0, "structure_in_HSE06": "One Ge lies 0.36 Å from a 6-fold site of Y, with 3 O at 2.00 to 2.06 Å.", "relaxation_energy_eV": {"HSE06": 1.38, "DD-r²SCAN": 1.45, "HISS": 1.47, "r²SCAN": 1.31}, "phonon_energy_meV": {"HSE06": 32, "DD-r²SCAN": 33, "HISS": 33, "r²SCAN": 31}, "Huang_Rhys_factor": {"HSE06": 38.0, "DD-r²SCAN": 39.0, "HISS": 39.0, "r²SCAN": 37.0}}, {"charge": -2, "net_spin_μB": 1, "structure_in_HSE06": "One Ge lies 0.41 Å from a 6-fold site of Y, with 3 O at 1.99 to 2.09 Å.", "relaxation_is_a_rough_one_from_an_extended_curve_in": "HSE06, DD-r²SCAN, HISS and r²SCAN", "relaxation_energy_eV": {"HSE06": 1.27, "DD-r²SCAN": 1.26, "HISS": 1.38, "r²SCAN": 1.13}, "phonon_energy_meV": {"HSE06": 32, "DD-r²SCAN": 33, "HISS": 33, "r²SCAN": 30}, "Huang_Rhys_factor": {"HSE06": 35.0, "DD-r²SCAN": 33.0, "HISS": 37.0, "r²SCAN": 31.0}}], "electron_capture": {"reaction": "Ge_Y(-1) + e⁻ → Ge_Y(-2)", "centre": "repulsive", "energy_released_eV": {"HSE06": 0.08, "DD-r²SCAN": 0.48, "HISS": 0.11, "r²SCAN": -0.12}, "barrier_rests_on_an_extended_curve_in": "HSE06 and HISS", "Marcus's_barrier_eV": {"HSE06": 0.29, "DD-r²SCAN": 0.14, "HISS": 0.3, "r²SCAN": 0.37}, "absorbed_light_that_frees_the_carrier_eV": {"HSE06": 1.46, "DD-r²SCAN": 1.93, "HISS": 1.57, "r²SCAN": 1.19}, "direct_multiphonon_cross_section_at_300_K_cm²": {"HSE06": 1.7e-20, "DD-r²SCAN": 7.2e-18, "HISS": 1.2e-20, "r²SCAN": 6.2e-22}, "its_range_among_the_hybrids_in_decades": 2.8, "in_HSE06": {"coupling_eV_per_u½Å": 0.085, "coupling_taken_at": "Ge_Y(-2)", "Sommerfeld_factor_at_300_K": 0.015, "coefficient_at_300_K_cm³_per_s": 2.8e-13, "cross_section_cm²": {"150 K": 3.4e-24, "450 K": 6.2e-19}, "its_activation_energy_near_300_K_eV": 0.26}}, "hole_capture": {"reaction": "Ge_Y(-2) + h⁺ → Ge_Y(-1)", "centre": "attractive", "energy_released_eV": {"HSE06": 5.58, "DD-r²SCAN": 6.34, "HISS": 6.31, "r²SCAN": 4.79}, "barrier_rests_on_an_extended_curve_in": "r²SCAN", "barrier_on_the_curves_eV": {"HSE06": "over 2.5", "DD-r²SCAN": "over 2.5", "HISS": "over 2.5", "r²SCAN": "over 2.5"}, "Marcus's_barrier_eV": {"HSE06": "over 2.5", "DD-r²SCAN": "over 2.5", "HISS": "over 2.5", "r²SCAN": "over 2.5"}, "emitted_light_eV": {"HSE06": 4.2, "DD-r²SCAN": 4.89, "HISS": 4.85, "r²SCAN": 3.48}, "its_width_at_0_K_eV": {"HSE06": 0.56, "DD-r²SCAN": 0.57, "HISS": 0.58, "r²SCAN": 0.55}, "doubts_on_the_cross_section": "In HSE06 the capture releases over three times its relaxation energy, where one vibration gives far too little, and other routes usually take over. An attractive centre often captures much faster through its hydrogen-like states.", "direct_multiphonon_cross_section_at_300_K_cm²": {"HSE06": "under 1e-24", "DD-r²SCAN": "under 1e-24", "HISS": "under 1e-24", "r²SCAN": "under 1e-24"}, "in_HSE06": {"coupling_eV_per_u½Å": 0.0061, "coupling_taken_at": "Ge_Y(-2)", "Sommerfeld_factor_at_300_K": 40.0}}, "agreement_between_methods": {"the_level_lies": {"in the gap's upper half": "HSE06, DD-r²SCAN and HISS", "outside the gap": "r²SCAN"}, "the_lower_barrier_on_the_curves_is": {"the electron's": "HSE06, DD-r²SCAN, HISS and r²SCAN"}, "the_electron's_capture_is": {"not inverted": "HSE06, DD-r²SCAN, HISS and r²SCAN"}, "the_hole's_capture_is": {"inverted": "HSE06, DD-r²SCAN, HISS and r²SCAN"}, "range_of_λ_among_the_hybrids_as_percent_of_its_mean": 7}, "atoms_in_HSE06": {"orbital_that_takes_the_carrier": "By Löwdin's projections at x = 0.5 and one k-point, which can make like atoms differ, it has 20% on Y6 (mostly d), 18% on Y1 (mostly d), 16% on Y5 (mostly d) and 16% on Y4 (mostly d), and 34% on the half of the atoms that is furthest from the defect.", "columns": "atom | place at x = 0, in Å from the defect's middle | move to x = 1, in Å | moments at x = 0 and 1, in μB", "nearest_atoms": ["Ge1 | 0.00 0.00 0.00 | 0.01 -0.06 0.03 | 0.00 0.00", "O1 | -1.35 -1.24 0.80 | -0.01 -0.03 0.02 | 0.00 0.00", "O2 | -0.88 1.51 1.08 | 0.00 0.00 0.01 | 0.00 0.00", "O3 | 1.41 -0.88 1.21 | -0.03 0.00 0.00 | 0.00 0.01", "O4 | 1.41 -1.60 -1.85 | 0.00 -0.01 0.00 | 0.00 0.00", "O5 | -1.41 1.41 -2.00 | -0.01 0.03 -0.04 | 0.00 0.00", "O6 | 1.84 1.67 -1.56 | 0.01 0.01 -0.01 | 0.00 0.00", "Y1 | 0.13 -2.54 2.04 | -0.10 -0.09 0.07 | 0.00 0.19", "O7 | -0.92 -1.36 3.65 | 0.05 0.12 0.00 | 0.00 0.03", "O8 | -1.25 -4.12 1.18 | -0.01 -0.06 -0.12 | 0.00 0.03", "Y2 | 0.13 0.14 5.01 | 0.00 0.02 0.01 | 0.00 0.01", "Y3 | 0.14 -5.15 -0.31 | 0.01 0.00 -0.02 | 0.00 0.01", "Y4 | -2.52 -2.17 5.02 | 0.07 -0.06 -0.08 | 0.00 0.17", "Y5 | -2.87 -5.16 2.35 | 0.06 0.08 0.07 | 0.00 0.18", "Y6 | 0.14 -5.17 5.02 | -0.08 0.08 -0.08 | 0.00 0.17", "O9 | -3.68 -6.53 0.75 | 0.01 0.01 0.00 | 0.00 0.01", "O10 | -4.12 -1.35 6.39 | 0.00 -0.01 -0.01 | 0.00 0.00"]}, "curves_in_HSE06": {"columns": "x | Q in u½Å | the cell's energy in eV above its own minimum, of Ge_Y(-1) | of Ge_Y(-2). Brackets mark a point that the curve leaves out, as one charge's electrons are changing their state there or before it, and a dash one that wasn't obtained.", "points": ["-1.52 | -4.58 | 2.604 | (3.101)", "-1.12 | -3.38 | 1.403 | (1.929)", "-0.74 | -2.22 | 0.602 | (1.151)", "-0.36 | -1.07 | 0.141 | (0.707)", "0.00 | 0.00 | 0.000 | (0.568)", "0.25 | 0.75 | 0.068 | (0.484)", "0.50 | 1.50 | 0.273 | 0.247", "0.75 | 2.25 | 0.614 | 0.065", "1.00 | 3.01 | 1.091 | 0.000", "1.37 | 4.12 | 2.044 | 0.152", "1.73 | 5.20 | 3.261 | 0.608", "2.10 | 6.32 | 4.779 | 1.406", "2.49 | 7.48 | 6.544 | 2.605"]}, "host_crystal": {"primitive_cell_Å": ["5.3045 5.3045 5.3045", "5.3045 -5.3045 -5.3045", "-5.3045 5.3045 -5.3045"], "supercell_matrix": [[-1, 1, 0], [0, -1, 1], [1, 2, 1]], "nearest_image_Å": 15, "means_over_directions_in_r²SCAN": {"optical_permittivity": 3.75, "static_permittivity": 12.8, "mean_longitudinal_optical_phonon_meV": 74}, "masses_of_one_band_and_valley_in_HSE06": {"electron": {"density_of_states": 0.52, "harmonic_mean": 0.52}, "hole": {"density_of_states": 2.9, "harmonic_mean": 2.5}}}, "notes_on_the_results": {"notes_with_values_in_HSE06_unless_they_name_another_method": ["This Ge_Y(-2) lies 0.44 eV above the lowest that was found at that charge, which lies on site 2 of Y's 2 kinds (6 O at a mean 2.28 Å in the crystal). The level between the two charges' lowest states, which needs a change of site, is at 5.14 eV from the valence band's edge.", "In r²SCAN the level lies outside the gap, so one of the two charges would give up its carrier to a band.", "The carrier lies on a few of the host's atoms, with much of it far from the defect. So this is probably the host's own polaron, held at most by the defect's charge and strain.", "With no defect, this host traps electrons in HSE06, and this level is little deeper than that, if at all. "]}, "run_times": ["HSE06 relaxation and search for lower electronic states in our DFT code, 4 runs (160 atoms): 28 to 56 s each on one H100.", "HSE06 in our DFT code: both charges' relaxations, the points of both curves, and the searches for lower electronic states (160 atoms): 240 s on one H100.", "HSE06 relaxation of the perfect supercell, and band edges in the primitive cell, in our DFT code (160 atoms): 20 s on one H200.", "HSE06 electron–phonon couplings with the band edges in our DFT code (160 atoms): 207 s on one H100.", "DD-r²SCAN in our DFT code: both charges' relaxations, the points of both curves, and the searches for lower electronic states (160 atoms): 325 s on one H100.", "DD-r²SCAN relaxation of the perfect supercell, and band edges in the primitive cell, in our DFT code (160 atoms): 20 s on one H200.", "HISS in our DFT code: both charges' relaxations, the points of both curves, and the searches for lower electronic states (160 atoms): 290 s on one H100.", "HISS relaxation of the perfect supercell, and band edges in the primitive cell, in our DFT code (160 atoms): 37 s on one H200.", "r²SCAN in our DFT code: both charges' relaxations, the points of both curves, and the searches for lower electronic states (160 atoms): 1,419 s on 32 vCPUs (AMD EPYC 9755).", "r²SCAN relaxation of the perfect supercell, and band edges in the primitive cell, in our DFT code (160 atoms): 18 s on 32 vCPUs (AMD EPYC)."]}